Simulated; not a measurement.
{"formula": "Bi2NiZrO6", "space_group": "P2_1/c", "property": "magnetic ordering temperature, exchange couplings and magnons", "method": {"name": "r²SCAN+U (U = 2.4 eV on Ni) fit to collinear orders' energies, with a classical Monte Carlo", "program": "The DFT code and UppASD 6.0.2", "known_error": "On oxides and fluorides with a U it was mostly too low, and came within a quarter of the measured ordering temperature for 7 of 9 in our first test but only 1 of 11 in a second, where it gave 0.1 to 2 times the measured one, and it was far too high for a ferromagnetic iodide."}, "notes": ["The couplings are from the energies of collinear orders, with the relaxed crystal held. 17 runs were made, in cells of up to 40 atoms. The k-meshes have 16 to 36 points.", "The magnons are from linear spin-wave theory without anisotropy.", "The Curie–Weiss temperature is much rougher than an ordering temperature, and can have the wrong sign where couplings compete.", "A coupling's neighbours are the number of such pairs that an atom of its first site has, on average.", "With the same couplings, quantum spins S would have mean-field and Curie–Weiss temperatures (S + 1)/S times as large as these classical ones.", "With a U the couplings and magnons may still be too strong. Classical spins order too low, which can hide that in the temperature.", "The values leave out spin–orbit coupling.", "The remaining notes are on the crystal's structure and ground state.", "In our tests on oxides of divalent Mn or Ni, the gap in r²SCAN with a U was mostly too narrow, by up to 1.8 eV.", "With spin–orbit coupling a gap in r²SCAN+U is usually too narrow, so it needn't be nearer the real one than the gap without.", "r²SCAN+U can choose the wrong magnetic order, or give one to a crystal that really has none."], "caution": "The crystal's structure or ground state is in some doubt; see the notes after the results.", "values": {"neel_temperature_K": 6.5, "mean_field_temperature_K": 10, "curie_weiss_temperature_K": -8.3, "model_keeps_the_order": true, "magnon_bandwidth_meV": 2.8, "fastest_magnon_speed_km_per_s": 1.9, "mean_spins_with_what_they_induce_μB": {"Ni": 2.0}, "chief_couplings": [{"pair": "Ni–Ni", "distance_Å": 5.65, "neighbours": 4, "spins": "opposed", "J_meV": 0.02}, {"pair": "Ni–Ni", "distance_Å": 5.69, "neighbours": 4, "spins": "parallel", "J_meV": 0.04}, {"pair": "Ni–Ni", "distance_Å": 5.86, "neighbours": 2, "spins": "parallel", "J_meV": 0.04}, {"pair": "Ni–Ni", "distance_Å": 7.98, "neighbours": 2, "spins": "opposed", "J_meV": -0.36}, {"pair": "Ni–Ni", "distance_Å": 8.05, "neighbours": 2, "spins": "opposed", "J_meV": -0.87}]}, "structure": {"cell": {"a": 5.523, "b": 5.862, "c": 9.658, "beta": 124.34}, "sites": [["Bi", "4e", 0.241, 0.0439, 0.7516], ["Ni", "2a", 0, 0, 0], ["Zr", "2d", 0.5, 0, 0.5], ["O", "4e", 0.1312, 0.1883, 0.4471], ["O", "4e", 0.2662, 0.693, 0.4465], ["O", "4e", 0.3638, 0.035, 0.2485]], "relaxed_in": "r²SCAN+U (U = 2.4 eV on Ni)", "starting_structure": "a calculated one from the Alexandria database"}, "ground_state": {"method": "r²SCAN+U", "program": "dft", "energy_above_hull_meV_per_atom": 75, "magnetic_order": "antiferromagnetic"}, "notes_on_the_results": {"notes": ["They are fitted to E = −Σ J e·e over pairs of unit vectors, so a positive J favours parallel spins. There are 6 couplings, out to 8.1 Å, which take in those of longer bonds. Of the couplings, 1 is too small to tell from none, and taken as none. The fit has no separate term for one bond within that reach, at 8.05 Å, so its coupling is either missing or taken in by others. The fit misses the energies by 0.01 meV per spin, where those energies span 2.6 meV per spin.", "All of one atom's couplings add up to: Ni +2.65 meV. In such a sum each counts as positive where it favours this order. In the model, parallel spins lie 2.4 meV per spin above this order, with the structure held.", "In the model this order is stable against every small turn, so no spiral, canting or other order lies lower.", "The remaining notes are on the crystal's structure and ground state.", "The ground state's band edges weren't searched for again with spin–orbit coupling, so its gap with that may be too wide."]}, "run_times": {"this_property": ["r²SCAN+U single point, 16 runs (spin-polarised): from 12 s (20 atoms, 36 k-points) to 28 s (40 atoms, 16 k-points) on 16 vCPUs (AMD EPYC), summing to 5.1 min.", "r²SCAN+U single point (20 atoms, 36 k-points, spin-polarised): 18 s on 4 vCPUs (AMD EPYC).", "UppASD, classical Heisenberg Monte Carlo temperature scan with the model's ground state and spin waves (4 spins and 28 couplings per cell, supercells of some thousands of spins): 22 s on 16 vCPUs (AMD EPYC).", "Together these used 89 vCPU-minutes."]}}